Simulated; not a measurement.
{"formula": "Tl2TeBr6", "space_group": "P4/mnc", "property": "relaxed structure and ground state", "method": {"name": "SCAN", "program": "VASP 6.6.1", "in_general": "The crystal is relaxed with density functional theory in VASP, a plane-wave PAW code, using SCAN, a meta-GGA functional, with spin. DFT starts from a learned potential's guess (PET-MAD or PET-OMat) where that lies near the starting structure, and from the starting structure too where the guess goes far. A few collinear magnetic orders are tried wherever a moment survives, and the relaxation keeps the starting symmetry unless such an order lowers it. All this is at 0 K, for perfectly ordered crystals, without zero-point energy, spin–orbit coupling, a Hubbard U or long-range dispersion forces. VASP gives the energies, forces and stresses, and our own optimiser moves the atoms and the cell, with the stress corrected for the finite cutoff.", "caveats": ["Spin–orbit coupling, which is left out, may narrow this gap. In our tests on 202 insulators with thallium, pooled over methods from PBE and r²SCAN to hybrids and G₀W₀, it took 0.15 eV off the gap in the median, and up to 1.0."]}, "structure": {"cell": {"a": 7.359, "c": 11.085}, "sites": [["Tl", "4d", 0, 0.5, 0.25], ["Te", "2a", 0, 0, 0], ["Br", "4e", 0, 0, 0.246], ["Br", "8h", 0.2008, 0.3095, 0]], "relaxed_in": "SCAN", "starting_structure": "a measured one from the Crystallography Open Database", "before_relaxation": {"space_group": "P4/mnc", "cell": {"a": 7.468, "c": 10.682}, "sites": [["Tl", "4d", 0, 0.5, 0.25], ["Te", "2a", 0, 0, 0], ["Br", "4e", 0, 0, 0.255], ["Br", "8h", 0.2292, 0.2883, 0]]}}, "values": {"volume_Å3_per_atom": 33.35, "density_g_per_cm3": 5.62, "formation_energy_eV_per_atom": -0.679, "band_gap_eV": 2.23, "least_direct_gap_eV": 2.42, "magnetic_order": "none"}, "measured": ["Measured at an unlisted temperature: a = 7.468 Å and c = 10.682 Å (Journal of Alloys and Compounds 367, 115, 2004; COD 1533512). The relaxed volume is 0.8% larger. In the measured cell, the relaxed fractional coordinates put every atom within 0.27 Å of its measured place."], "notes_on_the_results": {"notes": ["Relaxed Tl₂TeBr₆: space group P4/mnc, 18 atoms in the primitive cell, 33.35 Å³ per atom, 5.62 g/cm³", "Neighbours: Tl has 8 Br (4 at 3.44 and 4 at 3.68 Å) [distorted TlBr₈ cube; 4 more Br at 4.21 Å]. Te has 6 Br (4 at 2.71 and 2 at 2.73 Å) [TeBr₆ octahedron]. Br1 has 1 Te at 2.73 Å and 4 Tl at 3.68 Å. Br2 has 1 Te at 2.71 Å and 2 Tl at 3.44 Å.", "DFT ends in this structure both from the starting structure and from a learned potential's guess.", "Formation energy: −0.679 eV per atom, from hcp Tl (space group P6_3/mmc), trigonal Te (space group P3_121) and solid Br₂ (space group Cmce).", "Magnetism: no moments survive from a start with parallel spins.", "Band gap (SCAN): 2.23 eV, indirect, from M to R. The least direct gap is 2.42 eV, at a point near k = (0.41, 0, 0.42). Spin–orbit coupling, which is left out, may narrow this gap. In our tests on 202 insulators with thallium, pooled over methods from PBE and r²SCAN to hybrids and G₀W₀, it took 0.15 eV off the gap in the median, and up to 1.0. Here k is in the reciprocal axes of the conventional cell."]}, "run_times": {"this_calculation": ["VASP, SCAN single point, 2 runs (18 atoms, 8 k-points, spin-polarised, light settings): 6.1 to 6.5 min each on 4 vCPUs (AMD EPYC).", "The learned potential PET-OMat, finite-difference Hessian to precondition DFT's relaxation, 3 runs (18 atoms): 8 to 11 s each on 4 vCPUs, summing to 30 s.", "VASP, SCAN relaxation, 3 runs (18 atoms): from 5.0 min (8 k-points, 5 steps) to 7.7 min (36 k-points, 3 steps) on 16 vCPUs (AMD EPYC), summing to 18 min.", "VASP, SCAN single point with band energies (18 atoms, 18 k-points, bands at 82 k-points): 16 min on 16 vCPUs (AMD EPYC).", "Together these used 9.9 vCPU-hours."]}}